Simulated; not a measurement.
{"formula": "Sc2Fe3Ir", "space_group": "P6_3/mmc", "property": "plasma frequency and Fermi velocity", "method": {"name": "r²SCAN", "program": "The DFT code and BoltzTraP2 26.3.1", "known_error": "In our tests on 28 metals, its plasma frequencies missed the measured ones by 13% in the median and were mostly too high, most of all in the magnets Fe and FeSn, at 1.7 and 2.6 times the measured."}, "notes": ["BoltzTraP2 interpolated the bands from 105 irreducible k-points. The sums over the Fermi surface are at 300 K, without spin–orbit coupling. The plasma frequency is Drude's, unscreened. All electrons are taken to have one mean free path λ, which isn't calculated. Correlations that make electrons heavier are left out.", "These are the figures of the magnetic order that is given, and can change much with that order.", "The remaining notes are on the crystal's structure and ground state.", "r²SCAN puts the magnetic metals Cr, Fe and Co too low in energy beside many of their compounds, so one that has been made can seem unstable, most of all where that element is among its competing phases.", "r²SCAN can give a metal moments that are too large, or that the real one lacks, and can choose the wrong order."], "structure": {"cell": {"a": 4.995, "c": 8.436}, "sites": [["Sc", "4f", "1/3", "2/3", 0.062], ["Fe", "6h", 0.8294, 0.6588, 0.25], ["Ir", "2a", 0, 0, 0]], "relaxed_in": "r²SCAN", "starting_structure": "a calculated one from the Alexandria database"}, "values": {"plasma_frequency_eV": 2.62, "rms_fermi_velocity_1e5_m_per_s": 2.7, "resistivity_times_mean_free_path_1e-16_ohm_m2": 21.3, "lowest_plasma_frequency_eV": 2.33, "highest_plasma_frequency_eV": 3.11, "resistivity_times_mean_free_path_along_best_axis_1e-16_ohm_m2": 15.0, "resistivity_times_mean_free_path_along_worst_axis_1e-16_ohm_m2": 27.0, "spin_polarisation_of_current_percent": 15}, "ground_state": {"method": "r²SCAN", "program": "dft", "energy_above_hull_meV_per_atom": 40, "magnetic_order": "ferrimagnetic"}, "notes_on_the_results": {"notes": ["The plasma frequency is 2.33 eV in the ab plane and 3.11 along c, with a root mean square of 2.62.", "The resistivity times λ is 27.0 × 10⁻¹⁶ Ω m² in the ab plane and 15.0 along c, with a harmonic mean of 21.3.", "The mean plasma frequency is 1.99 eV for the majority spin and 1.70 eV for the minority spin, which add in squares. In these sums the two spins have 0.26 and 0.29 states per eV and atom, with root-mean-square velocities of 3.00 and 2.40 × 10⁵ m/s. With one relaxation time, the current's spin polarisation is 15%, in favour of the majority spin.", "The remaining notes are on the crystal's structure and ground state.", "The crystal lies 40 meV per atom above another structure of this formula, one from Alexandria in space group R-3m."]}, "run_times": {"this_property": ["r²SCAN single point with band energies, 3 runs (12 atoms, 600 k-points, spin-polarised): from 15 s (bands at 56 k-points) to 61 s (bands at 320 k-points) on 16 vCPUs, summing to 1.8 min.", "BoltzTraP2, band interpolation and Boltzmann transport, 2 runs (12 atoms, 12 bands): 5 s (56 irreducible k-points) and 5 s (105 irreducible k-points) on 4 vCPUs (AMD EPYC).", "Together these used 29 vCPU-minutes."]}}